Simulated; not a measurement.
{"formula": "AgInCr4Se8", "space_group": "F-43m", "property": "surface energy and band edges", "of": {"face": "(1 0 0)", "terminations": ["half a plane of Ag, with 2 Se at 1.20 Å beneath it as cut", "half a plane of Ag, with 2 Se at 1.20 Å beneath it as cut"]}, "method": {"name": "r²SCAN on a slab, with HSE06 for the band edges that are marked so", "program": "dft", "known_error": "Magnets with a gap are untested, and on ten faces of other crystals ionisation energies were on average 0.8 eV too low in r²SCAN and 0.4 eV off in HSE06, and up to 1.7 and 1.1 too low."}, "notes": ["The slab was started in the crystal's magnetic order, and no other was tried at the face.", "The band edges are the crystal's own, and leave out the face's states in the gap, which either side may hold.", "The moments are sizes, for each element's outermost atoms, however deep those lie. Each is within a sphere whose radius is about 0.4 of its atom's shortest bond, so a change in that bond at the face changes the value by that alone.", "The cut leaves half of one plane on each side, and a face that ends in a whole plane can have very different values.", "The cut breaks 6.9 Cr–Se (2.60 Å) and 3.4 Ag–Se (2.59 Å) bonds per nm², for the two new faces together.", "The slab's two sides end in the same planes, but their atoms may lie differently, so its energy and stress are their means, and any pair of numbers has one for each.", "The slab's atoms weren't shaken in DFT, so any distortion that orders the orbitals at the face may have been missed. In our tests with a U on six faces whose ions have a choice of orbitals, shaking lowered two surface energies, by 12 and 23%.", "The slab is bare and stoichiometric. A learned potential (PET-OMat) chose its cut and starting positions, from which r²SCAN relaxed it, with its middle held. A reconstruction may have been missed.", "The remaining notes are on the crystal's structure and ground state.", "r²SCAN can choose the wrong magnetic order, or give one to a crystal that really has none."], "caution": "Some of these results are doubtful; see the notes after them.", "structure": {"cell": {"a": 10.78}, "sites": [["Ag", "4a", 0, 0, 0], ["In", "4c", 0.25, 0.25, 0.25], ["Cr", "16e", 0.6292, 0.6292, 0.6292], ["Se", "16e", 0.389, 0.389, 0.389], ["Se", "16e", 0.8613, 0.8613, 0.8613]], "relaxed_in": "r²SCAN", "starting_structure": "a calculated one from the Materials Project", "slab": {"atoms": 84, "thickness_A": 16.2, "surface_cell": {"a": 7.62, "b": 15.25, "gamma": 90.0}}}, "values": {"mean_surface_energy_J_per_m2": 0.5, "ionisation_energy_eV": [5.51, 5.43], "electron_affinity_eV": [5.19, 5.1], "ionisation_energy_hse06_eV": [5.68, 5.59], "electron_affinity_hse06_eV": [5.0, 4.92], "filled_surface_states_above_valence_top_eV": 0.24, "mean_tensile_surface_stress_averaged_over_directions_N_per_m": 0.4, "outer_atoms_move_out_from_slab_middle_A": [{"Ag": -0.82}, {"Ag": -0.59}], "moment_within_spheres_of_topmost_atoms_μB": [{"Cr": 2.93}, {"Cr": 2.94}], "their_moment_within_spheres_in_the_crystal_μB": [{"Cr": 2.94}, {"Cr": 2.94}]}, "ground_state": {"method": "r²SCAN", "program": "dft", "energy_above_hull_meV_per_atom": 0, "magnetic_order": "ferromagnetic"}, "notes_on_the_results": {"notes": ["The surface stress isn't converged with thickness: a thinner slab gives 0.7 N/m.", "Another cut of this face, which the learned potential puts about as low or lower, wasn't calculated to the end or failed a check.", "The remaining notes are on the crystal's structure and ground state.", "The gap depends on the magnetic order: on the k-points of the final runs in r²SCAN, an order with opposed spins at +6.9 meV per Cr has a gap about 0.5 eV wider than the given order's.", "Without a U, the gap in r²SCAN of a compound with moments on an open d shell can be several times too narrow."]}, "run_times": {"this_property": ["The learned potential PET-OMat, first guess at the structure, which DFT may not use (14 atoms): 13 s on 4 vCPUs (AMD EPYC).", "The learned potential PET-OMat, screening and relaxations of candidate slabs, 4 runs (at most 96 atoms): from 92 s (1 face) to 2.2 min (7 faces) on 16 vCPUs, summing to 7.4 min.", "r²SCAN single point, 29 runs (spin-polarised): from 39 s (42 atoms, 16 k-points, cell with vacuum) to 40 min (84 atoms, 40 k-points, cell with vacuum) on 16 vCPUs, summing to 3.2 h.", "r²SCAN single point, 8 runs (spin-polarised): from 2.4 min (14 atoms, 176 k-points) to 29 min (14 atoms, 704 k-points) on 4 vCPUs, summing to 59 min.", "r²SCAN single point (56 atoms, 8 k-points, spin-polarised, cell with vacuum): 6 s on one H100 GPU.", "r²SCAN relaxation in a fixed cell (56 atoms, 6 k-points, spin-polarised, cell with vacuum, 5 steps): 7 s on one H100 GPU.", "r²SCAN relaxation in a fixed cell, 10 runs (spin-polarised, cell with vacuum): from 94 s (42 atoms, 9 k-points, 6 steps) to 11 min (70 atoms, 20 k-points, 5 steps) on 16 vCPUs, summing to 49 min.", "r²SCAN single point with band energies, 2 runs (bands at 14 k-points, spin-polarised, cell with vacuum): 15 min (70 atoms, 48 k-points) and 18 min (84 atoms, 8 k-points) on 16 vCPUs (Intel Xeon).", "r²SCAN single point with band energies, 2 runs (14 atoms, bands at 1 k-point, spin-polarised): 29 s (3×3×3 k-mesh) and 42 s (4×4×4 k-mesh) on 4 vCPUs (Intel Xeon).", "HSE06 single point with band energies, 2 runs (14 atoms, 3×3×3 k-mesh, bands at 2 k-points, spin-polarised): 40 to 45 s each on 16 vCPUs (AMD EPYC).", "PBEsol+U single point, 6 runs (14 atoms, 2×2×2 k-mesh, spin-polarised): 5 to 21 s each on 4 vCPUs, summing to 69 s.", "PBEsol+U search for the lowest filling of the orbitals (14 atoms, 2×2×2 k-mesh, spin-polarised, light settings): 5 s on 4 vCPUs (AMD EPYC 9R45).", "HSE06 single point, 4 runs (6 k-points, spin-polarised, cell with vacuum): from 8.5 min to 18 min (both of those: 42 atoms) on 16 vCPUs, summing to 57 min.", "Together these used 95 vCPU-hours and 13 s of an H100.", "These runs were for 9 cuts of its faces together."]}}